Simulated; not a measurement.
{"material": "amorphous In₆₉Ga₃₁ oxide", "family": "amorphous oxide semiconductors", "design": {"base": "In", "second": "Ga", "second_percent": 31, "third": null, "third_percent": 0, "fourth": null, "fourth_percent": 0}, "nominal_atomic_percent": {"Ga": 12.4, "In": 27.6, "O": 60.0}, "method": "One cell of this glass, which learned potentials quenched from the melt and DFT then relaxed. One cell's values scatter about the glass's. Springs kept the hot anions from pairing. So fast a quench leaves more disorder than a real glass has, and the composition may really crystallise or unmix. VASP then calculated the cells in r²SCAN+rVV10 at one k-point, without spin. A cell counts as relaxed if no force is over 0.15 eV/Å. A learned potential proposes how the ions follow a strain or a field, and directions in which it slides are pinned. That can leave one cell's modulus a fifth too high. The moduli are Voigt's averages, an upper bound. Neighbours are counted within 1.32 times the cation's usual distance to its three nearest anions, and their means are over the cations. The mean bond length averages each kind of bond's median. The formation energy is from the elements' crystals and molecules, whose runs had their own cutoff and k-meshes, with no correction. The electrons' responses are plain r²SCAN's. ε∞ is from our DFT code, by perturbation theory on a 3×3×3 mesh, with the cells as VASP had relaxed them. The ions' part of κ is VASP's, with Born charges from a finite field at one k-point. The spectrum is VASP's, of independent electrons on a 3×3×3 mesh, with the empty bands raised by HSE06's shift. Tauc's line is fitted where α is 30,000 to 200,000 per cm, and no gap is given where it ends well below the cells' lowest transitions. The index is at 633 nm, from our DFT code's ε∞, with that spectrum's dispersion.", "check_against_measurements": {"summary": "Against measurements on dense films and bulk glasses of oxides and oxynitrides, this method's mean error, and its root-mean-square error in a change, were: density 1% low and 5% (45 cases); Young's modulus 18% low and 21% (29 cases); index 1% high and 3% (34 cases); dielectric constant κ 3% low and 37% (76 cases); Tauc gap 13% low and 23% (31 cases, and 1 with no value). Over amorphous materials of all sorts, they were 1% high and 2% for 50 bond lengths, and 1% high and 13% for 53 coordination numbers. No formation energy or thermal conductivity was compared. Those cases had ε∞ from VASP's finite field at one k-point, so the index and κ with our DFT code's ε∞ haven't been compared with measurements.", "properties": {"density": {"bar": "met", "least_change_taken_as_resolved": "12%"}, "Young's modulus": {"bar": "missed, with an error in a change of 21% (23% among films), against a bar of 11% and 64% for predicting no change", "least_change_taken_as_resolved": "26%"}, "refractive index": {"bar": "missed, with an error in a change of 4.1% among films, against a bar of 3.5% and 19% for predicting no change", "least_change_taken_as_resolved": "7%"}, "dielectric constant κ": {"bar": "missed, with an error in a change of 37% (45% among films), against a bar of 15% and 90% for predicting no change", "least_change_taken_as_resolved": "57%"}, "mean bond length": {"bar": "missed, with an error in a change of 2.7% among films, against a bar of 2% and 22% for predicting no change", "least_change_taken_as_resolved": "4%"}, "mean coordination number": {"bar": "missed, with an error in a change of 13% (15% among films), against a bar of 10% and 69% for predicting no change", "least_change_taken_as_resolved": "17%"}}}, "atoms_in_the_cell": {"Ga": 12, "In": 28, "O": 60}, "density_g_per_cm3": 6.317, "youngs_modulus_gpa": 104.705, "mean_coordination": 5.225, "mean_bond_length_angstrom": 2.082, "formation_energy_ev_per_atom": -1.836, "static_dielectric_constant": 13.628, "refractive_index": 2.104, "bulk_modulus_gpa": 103.776, "shear_modulus_gpa": 39.308, "electronic_dielectric_constant": 4.193, "hse06_gap_between_levels_at_gamma_ev": 2.466, "failures": [], "structure_from_the_learned_potential": {"cubic_cell_side_angstrom": 10.993, "positions_angstrom": {"Ga": [[0.75, 1.59, 2.083], [8.379, 2.623, 7.167], [0.717, 3.214, 7.17], [4.174, 5.698, 10.847], [5.661, 0.76, 8.39], [9.027, 8.998, 1.601], [1.075, 9.457, 3.02], [4.192, 0.852, 3.473], [10.665, 1.638, 9.313], [8.531, 10.387, 9.388], [1.284, 0.768, 5.242], [2.682, 0.646, 8.049]], "In": [[3.535, 1.289, 10.968], [1.355, 4.07, 0.263], [1.097, 9.917, 10.558], [4.365, 6.641, 7.337], [6.784, 8.912, 7.123], [2.999, 3.497, 5.149], [0.698, 7.036, 0.91], [7.02, 0.25, 0.756], [0.237, 4.193, 3.483], [6.625, 7.858, 4.07], [9.284, 10.33, 4.366], [1.136, 6.904, 5.146], [6.876, 5.521, 8.664], [5.506, 3.251, 2.39], [4.085, 8.827, 1.888], [6.565, 4.713, 5.207], [8.264, 2.228, 3.202], [1.293, 6.583, 8.336], [6.529, 0.52, 5.451], [3.923, 3.739, 8.555], [5.951, 8.693, 10.32], [10.843, 9.453, 7.472], [9.366, 5.891, 6.393], [7.13, 2.999, 10.438], [3.664, 5.719, 2.863], [3.609, 9.309, 5.599], [8.453, 5.621, 1.909], [9.717, 4.832, 9.526]], "O": [[5.202, 10.492, 6.688], [10.5, 8.652, 0.495], [5.592, 1.503, 10.182], [2.967, 10.755, 9.647], [6.944, 1.51, 7.256], [4.159, 1.748, 7.879], [4.741, 4.271, 4.192], [5.882, 1.641, 3.869], [8.343, 3.955, 5.929], [3.115, 1.477, 4.805], [4.595, 7.485, 0.231], [7.435, 9.53, 5.072], [10.652, 3.112, 10.406], [10.512, 10.788, 9.313], [4.823, 7.381, 3.172], [4.071, 1.747, 1.904], [5.236, 10.152, 0.777], [8.717, 6.321, 8.349], [10.499, 5.676, 4.669], [5.973, 7.469, 8.545], [10.991, 4.862, 7.67], [8.724, 9.493, 7.778], [10.839, 7.484, 6.697], [0.858, 2.656, 5.356], [7.526, 6.558, 5.409], [1.375, 1.9, 8.404], [2.066, 8.502, 4.233], [3.057, 3.275, 10.421], [0.502, 5.809, 10.189], [1.302, 0.818, 0.534], [5.467, 4.872, 7.079], [2.567, 7.321, 6.692], [8.467, 1.194, 4.935], [2.472, 5.868, 1.057], [4.295, 10.056, 3.673], [8.102, 4.924, 0.003], [6.49, 10.177, 8.937], [1.634, 3.228, 2.188], [8.002, 3.672, 8.691], [7.933, 9.355, 10.94], [7.436, 4.254, 3.196], [1.085, 8.571, 8.962], [10.215, 2.471, 2.71], [5.485, 4.534, 9.856], [1.122, 0.285, 3.376], [2.521, 4.087, 7.035], [4.915, 4.924, 1.419], [7.904, 7.6, 2.313], [3.301, 5.88, 9.096], [10.315, 8.93, 3.175], [8.395, 10.66, 2.334], [1.995, 8.913, 1.448], [10.827, 10.616, 5.717], [8.334, 1.078, 10.183], [2.211, 10.633, 6.581], [5.217, 7.945, 5.89], [2.132, 5.234, 4.17], [7.109, 2.25, 1.43], [10.063, 2.178, 7.615], [10.56, 5.498, 1.845]]}}, "structure_relaxed_by_dft": {"cubic_cell_side_angstrom": 10.962, "positions_angstrom": {"Ga": [[0.748, 1.591, 2.063], [8.36, 2.605, 7.111], [0.694, 3.172, 7.181], [4.164, 5.692, 10.821], [5.636, 0.748, 8.345], [8.996, 8.97, 1.601], [1.065, 9.43, 2.987], [4.188, 0.854, 3.475], [10.541, 1.608, 9.341], [8.529, 10.325, 9.348], [1.286, 0.761, 5.228], [2.655, 0.635, 8.046]], "In": [[3.559, 1.26, 10.943], [1.361, 4.046, 0.262], [1.126, 9.87, 10.52], [4.342, 6.62, 7.311], [6.791, 8.842, 7.086], [2.975, 3.497, 5.156], [0.692, 7.01, 0.88], [7.017, 0.269, 0.739], [0.222, 4.179, 3.482], [6.597, 7.837, 4.053], [9.256, 10.313, 4.358], [1.107, 6.904, 5.099], [6.856, 5.519, 8.65], [5.494, 3.254, 2.379], [4.076, 8.815, 1.893], [6.535, 4.706, 5.2], [8.228, 2.233, 3.217], [1.293, 6.54, 8.288], [6.5, 0.501, 5.435], [3.914, 3.729, 8.537], [5.898, 8.705, 10.276], [10.851, 9.426, 7.443], [9.335, 5.886, 6.377], [7.132, 3.005, 10.396], [3.634, 5.701, 2.861], [3.595, 9.266, 5.595], [8.433, 5.608, 1.907], [9.691, 4.835, 9.503]], "O": [[5.178, 10.443, 6.688], [10.467, 8.634, 0.489], [5.62, 1.486, 10.149], [3.005, 10.684, 9.625], [6.883, 1.542, 7.213], [4.127, 1.747, 7.857], [4.71, 4.259, 4.191], [5.89, 1.654, 3.857], [8.326, 3.955, 5.886], [3.122, 1.467, 4.829], [4.579, 7.486, 0.237], [7.412, 9.507, 5.04], [10.606, 3.115, 10.404], [10.505, 10.705, 9.279], [4.801, 7.355, 3.165], [4.059, 1.753, 1.906], [5.2, 10.166, 0.777], [8.686, 6.341, 8.334], [10.425, 5.684, 4.622], [5.935, 7.456, 8.526], [10.927, 4.836, 7.636], [8.721, 9.448, 7.717], [10.811, 7.464, 6.673], [0.847, 2.646, 5.343], [7.489, 6.564, 5.437], [1.342, 1.871, 8.434], [2.075, 8.485, 4.197], [3.066, 3.245, 10.403], [0.516, 5.785, 10.142], [1.302, 0.808, 0.515], [5.442, 4.847, 7.063], [2.556, 7.31, 6.642], [8.447, 1.205, 4.959], [2.466, 5.855, 1.052], [4.332, 10.024, 3.686], [8.075, 4.933, 10.958], [6.51, 10.151, 8.9], [1.639, 3.226, 2.201], [7.992, 3.673, 8.645], [7.899, 9.331, 10.917], [7.404, 4.26, 3.195], [1.117, 8.518, 8.938], [10.175, 2.458, 2.702], [5.476, 4.518, 9.839], [1.144, 0.285, 3.356], [2.487, 4.078, 7.043], [4.912, 4.93, 1.425], [7.869, 7.581, 2.313], [3.292, 5.864, 9.07], [10.279, 8.888, 3.176], [8.378, 10.65, 2.331], [1.996, 8.897, 1.422], [10.795, 10.584, 5.693], [8.409, 1.093, 10.119], [2.188, 10.573, 6.581], [5.203, 7.909, 5.863], [2.105, 5.228, 4.176], [7.108, 2.26, 1.417], [10.024, 2.126, 7.597], [10.535, 5.478, 1.826]]}}, "run_times": ["melt and quench on the learned potential PET-MAD-S 1.6 (100 atoms): 5,705 s on 4 vCPUs (Intel Xeon).", "r²SCAN response to a field in our DFT code, 4 runs (100 atoms): 27 to 30 s each on one H100."]}